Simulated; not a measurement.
{"formula": "Ca4CuIn3", "space_group": "P4/mmm", "property": "plasma frequency and Fermi velocity", "method": {"name": "r²SCAN", "program": "The DFT code and BoltzTraP2 26.3.1", "known_error": "In our tests on 28 metals, its plasma frequencies missed the measured ones by 13% in the median and were mostly too high, most of all in the magnets Fe and FeSn, at 1.7 and 2.6 times the measured."}, "notes": ["BoltzTraP2 interpolated the bands from 110 irreducible k-points. The sums over the Fermi surface are at 300 K, without spin–orbit coupling. The plasma frequency is Drude's, unscreened. All electrons are taken to have one mean free path λ, which isn't calculated. Correlations that make electrons heavier are left out."], "values": {"plasma_frequency_eV": 5.35, "rms_fermi_velocity_1e5_m_per_s": 7.56, "resistivity_times_mean_free_path_1e-16_ohm_m2": 14.5, "lowest_plasma_frequency_eV": 4.69, "highest_plasma_frequency_eV": 5.65, "resistivity_times_mean_free_path_along_best_axis_1e-16_ohm_m2": 12.8, "resistivity_times_mean_free_path_along_worst_axis_1e-16_ohm_m2": 19.7}, "structure": {"cell": {"a": 3.701, "c": 15.63}, "sites": [["Ca", "2g", 0, 0, 0.1093], ["Ca", "2g", 0, 0, 0.3703], ["Cu", "1c", 0.5, 0.5, 0], ["In", "1d", 0.5, 0.5, 0.5], ["In", "2h", 0.5, 0.5, 0.2403]], "relaxed_in": "r²SCAN", "starting_structure": "a calculated one from the Alexandria database"}, "ground_state": {"method": "r²SCAN", "program": "dft", "energy_above_hull_meV_per_atom": 62, "magnetic_order": "none"}, "notes_on_the_results": {"notes": ["The plasma frequency is 5.65 eV in the ab plane and 4.69 along c, with a root mean square of 5.35. On their own k-mesh, these sums have 0.51 states per eV and atom at the Fermi level.", "The resistivity times λ is 12.8 × 10⁻¹⁶ Ω m² in the ab plane and 19.7 along c, with a harmonic mean of 14.5."]}, "run_times": {"this_property": ["r²SCAN single point with band energies (8 atoms, 256 k-points, bands at 45 k-points): 18 s on 4 vCPUs (AMD EPYC).", "r²SCAN single point with band energies, 2 runs (8 atoms, 256 k-points): 8 s (bands at 110 k-points) and 10 s (bands at 320 k-points) on 16 vCPUs.", "BoltzTraP2, band interpolation and Boltzmann transport, 2 runs (8 atoms, 8 bands): 14 s (110 irreducible k-points) and 15 s (45 irreducible k-points) on 4 vCPUs (Intel Xeon).", "Together these used 7.9 vCPU-minutes."]}}